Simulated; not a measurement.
{"formula": "C26H10N4S4", "space_group": "P-1", "property": "electric field gradients and quadrupole couplings", "method": {"name": "r²SCAN+rVV10", "program": "dft", "known_error": "In our tests on 74 crystals, 83 quadrupole couplings of various elements lay typically 10% from the measured ones, and within 25% four times in five, though small ones can be far off."}, "notes": ["The gradients are for atoms at rest. Vzz is the tensor's principal value of largest size. A coupling is the size of eQVzz/h, for the isotope's tabulated quadrupole moment Q (Stone, IAEA, INDC(NDS)-0833, 2021). A site's number counts its element's sites in the structure's order.", "Our tests had no ²H, and no ¹⁴N in a molecule. Where water or a CH₃, NH₃ or NH₄ group turns, a measured coupling is an average, and can be far smaller."], "caution": "Some of these results are doubtful; see the notes after them.", "structure": {"cell": {"a": 7.468, "b": 7.75, "c": 9.176, "alpha": 101.64, "beta": 99.27, "gamma": 96.9}, "sites": [["C", "2i", 0.0371, 0.0307, 0.3634], ["C", "2i", 0.0634, 0.5164, 0.3664], ["C", "2i", 0.1141, 0.4433, 0.6129], ["C", "2i", 0.1347, 0.9405, 0.5926], ["C", "2i", 0.1647, 0.8616, 0.8304], ["C", "2i", 0.1709, 0.9709, 0.4542], ["C", "2i", 0.1733, 0.3712, 0.8636], ["C", "2i", 0.1733, 0.462, 0.4754], ["C", "2i", 0.2265, 0.3866, 0.7252], ["C", "2i", 0.2456, 0.8804, 0.7064], ["C", "2i", 0.2773, 0.8008, 0.9418], ["C", "2i", 0.4009, 0.3408, 0.7093], ["C", "2i", 0.4425, 0.7748, 0.9005], ["H", "2i", 0.1097, 0.5292, 0.2625], ["H", "2i", 0.2405, 0.7746, 0.0453], ["H", "2i", 0.2988, 0.9449, 0.4194], ["H", "2i", 0.3076, 0.4322, 0.4586], ["H", "2i", 0.4429, 0.2692, 0.0374], ["N", "2i", 0.1347, 0.3583, 0.9788], ["N", "2i", 0.4561, 0.6995, 0.3006], ["S", "2i", 0.0543, 0.0814, 0.1885], ["S", "2i", 0.4624, 0.8237, 0.7285]], "relaxed_in": "r²SCAN+rVV10", "starting_structure": "a measured one from the Crystallography Open Database"}, "values": {"sites": {"C1": {"Vzz_1e21_V_per_m2": -2.36, "asymmetry": 0.16}, "C2": {"Vzz_1e21_V_per_m2": 3.16, "asymmetry": 0.43}, "C3": {"Vzz_1e21_V_per_m2": 3.44, "asymmetry": 0.26}, "C4": {"Vzz_1e21_V_per_m2": 1.99, "asymmetry": 0.45}, "C5": {"Vzz_1e21_V_per_m2": -2.08, "asymmetry": 0.03}, "C6": {"Vzz_1e21_V_per_m2": 2.2, "asymmetry": 0.28}, "C7": {"Vzz_1e21_V_per_m2": -3.22, "asymmetry": 0.07}, "C8": {"Vzz_1e21_V_per_m2": 2.89, "asymmetry": 0.44}, "C9": {"Vzz_1e21_V_per_m2": 1.42, "asymmetry": 0.08}, "C10": {"Vzz_1e21_V_per_m2": -1.7, "asymmetry": 0.5}, "C11": {"Vzz_1e21_V_per_m2": 2.01, "asymmetry": 0.52}, "C12": {"Vzz_1e21_V_per_m2": -3.33, "asymmetry": 0.05}, "C13": {"Vzz_1e21_V_per_m2": -2.55, "asymmetry": 0.06}, "H1": {"Vzz_1e21_V_per_m2": 2.76, "asymmetry": 0.08, "isotope": "2H", "quadrupole_coupling_size_MHz": 0.191, "highest_NQR_line_MHz": 0.147}, "H2": {"Vzz_1e21_V_per_m2": 2.91, "asymmetry": 0.06, "isotope": "2H", "quadrupole_coupling_size_MHz": 0.201, "highest_NQR_line_MHz": 0.154}, "H3": {"Vzz_1e21_V_per_m2": 2.82, "asymmetry": 0.09, "isotope": "2H", "quadrupole_coupling_size_MHz": 0.195, "highest_NQR_line_MHz": 0.15}, "H4": {"Vzz_1e21_V_per_m2": 2.84, "asymmetry": 0.07, "isotope": "2H", "quadrupole_coupling_size_MHz": 0.196, "highest_NQR_line_MHz": 0.151}, "H5": {"Vzz_1e21_V_per_m2": 2.92, "asymmetry": 0.08, "isotope": "2H", "quadrupole_coupling_size_MHz": 0.202, "highest_NQR_line_MHz": 0.155}, "N1": {"Vzz_1e21_V_per_m2": -8.04, "asymmetry": 0.3, "Vzz_axis": "towards a neighbouring C", "isotope": "14N", "quadrupole_coupling_size_MHz": 3.97, "highest_NQR_line_MHz": 3.28}, "N2": {"Vzz_1e21_V_per_m2": -7.96, "asymmetry": 0.31, "Vzz_axis": "towards a neighbouring C", "isotope": "14N", "quadrupole_coupling_size_MHz": 3.93, "highest_NQR_line_MHz": 3.26}, "S1": {"Vzz_1e21_V_per_m2": -19.5, "asymmetry": 0.99, "isotope": "33S", "quadrupole_coupling_size_MHz": 32.7, "highest_NQR_line_MHz": 18.8}, "S2": {"Vzz_1e21_V_per_m2": 17.1, "asymmetry": 0.66, "isotope": "33S", "quadrupole_coupling_size_MHz": 28.7, "highest_NQR_line_MHz": 15.3}}}, "ground_state": {"method": "r²SCAN+rVV10", "program": "dft", "energy_above_hull_meV_per_atom": 326, "magnetic_order": "none"}, "notes_on_the_results": {"notes": ["By Löwdin's projections, N1's p orbital along the axis of Vzz holds 1.49 electrons, and the two across it 1.10 each on average; N2's p orbital along the axis of Vzz holds 1.49 electrons, and the two across it 1.11 each on average. These counts move charge from anions to cations, so they compare only between sites with like neighbours, and to about 0.03 electron. In our tests such counts followed large changes of a gradient, but not always those of about 10%.", "Where the asymmetry is near 1, Vzz's sign and axis say little.", "The remaining notes are on the crystal's structure and ground state.", "Its volume ends 6% smaller than in the measured structure from which it began. The calculation leaves out thermal and zero-point expansion.", "In our tests on crystals of molecules, so narrow a gap in r²SCAN+rVV10 was typically 25 to 40% narrower than HSE06's, which may itself be too narrow."]}, "run_times": {"this_property": ["r²SCAN+rVV10 single point with electric field gradients (44 atoms, 96 k-points): 25 s on 16 vCPUs (AMD EPYC).", "r²SCAN+rVV10 single point (44 atoms, 96 k-points): 34 s on 16 vCPUs (AMD EPYC).", "Together these used 16 vCPU-minutes."]}}